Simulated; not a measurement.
{"material": "HfO2 with Al on 12.5% of the cation sites and compensating vacancies on 3.12% of the O sites, as a (001) film at +2% biaxial strain", "series": ["HfO2 with 2n Al on cation sites and n anion vacancies, in a cell of 32 formula units, as a (001) film at +2% strain: the number n changes", "Fluorite oxides with 4 Al on cation sites and 2 anion vacancies, in a cell of 32 formula units, as a (001) film at +2% strain: the host changes", "HfO2 with 4 Al on cation sites and 2 anion vacancies, in a cell of 32 formula units, as a (001) film: the strain changes", "HfO2 with 4 X on cation sites and 2 anion vacancies, in a cell of 32 formula units, as a (001) film at +2% strain: the element X changes"], "method": "Plane-wave PAW DFT in our DFT code, with static nuclei, in a neutral periodic cell of 32 formula units, Hf28Al4O62. Structures were searched with the learned potential PET-MAD, which also proposed the steps, and relaxed on r²SCAN+rVV10's forces at the k-point (¼, ¼, ¼). Values in r²SCAN, PBEsol and LDA are each relaxed again in that functional, on its own lattice, and HSE06's are single points on the r²SCAN+rVV10 structures. Energies, gaps and charges are taken on four k-points that include Γ, after a search for lower electronic states, which also tries spin in the main method, and in the others if the gap is narrow. A gap is between the last filled and the first empty level there, a defect's included. The smooth cutoff is centred at 570 eV, or 510 eV in HSE06. The film is a bulk cell with no surfaces, whose plane is held at this strain from the same composition's stress-free polar phase (positive is tensile). It can stretch and shear out of that plane. The polar phase's long axis is a, its polar and spacer layers alternate along b, and its polar axis is c. Space groups are those of the pure oxides. The starting state was tested for a plateau by relaxing its atoms further, towards 0.001 eV/Å, and then its cell if they moved, and any fall of over 0.5 meV per formula unit was kept. The reversed states and any minimum on a route weren't tested so. The cations are in one fixed quasi-random arrangement. Coordinations are Hoppe's effective ones, with their weighted bond lengths. The dopants' and vacancies' sites aren't searched again in the reversed state, so it can differ in energy.", "known_errors": ["The checks against measurements give mean differences, for r²SCAN+rVV10 unless another method is named. Our marks were set beforehand. A value's is in brackets, and changes between compositions or stresses have to be within 50% of their size, with 80% going the right way.", "The polarisation by the tetragonal route, against spontaneous ones inferred from Y-doped HfO2 films: 12% off on 3 values (mark 20%). This met our marks.", "That polarisation, against √3 times the remanent one of (111) HfO2 films with Ce, Y or Zr: 2.1 times as large on 5 values (mark 20%); the changes are 46% off; 2 of 2 go the right way. This missed our marks. A remanent value counts only the part of a film that is polar and switches.", "The steepest slope of a uniform reversal's energy against its polarisation, on the route where it's least, against the coercive fields along c of (111) HfO2 films with Ce, Y or Zr: 7.7 times as large on 5 values (mark 50%). This missed our marks. Films switch by nuclei and moving walls.", "Barriers have no measured values. Other dopants weren't checked, nor the effects of vacancies or strain.", "VASP's r²SCAN+rVV10 differs by 4% on 22 barriers (of 74 meV per formula unit on average).", "In undoped crystals, on 24 barriers (of 106 meV per formula unit on average), the differences from the RPA are 5% for r²SCAN+rVV10, 7% for r²SCAN, 5% for PBEsol, 9% for LDA and 12% for HSE06.", "The free path is searched twice, the second time harder, and the lower sound one is kept. ", "Our DFT code warns that the Berry phases' mesh is coarse, but 2×2×4 k-points changed 15 polarisations by 0.3% at most.", "Another quasi-random arrangement of the dopants changed 48 uniform barriers by 11% on average, and 37 meV per formula unit at most."], "doubts": ["Some of these results are doubtful; see the notes after them."], "starting_state": {"r²SCAN+rVV10": {"a_b_c_A": [5.353, 5.073, 4.977], "angles_deg": [90.4, 90.1, 90.0], "volume_per_cation_site_A3": 33.78, "by_element": {"Al": {"coordination": 4.9, "bond_A": 1.894, "bader_charge_e": 2.58}, "Hf": {"coordination": 6.1, "bond_A": 2.117, "bader_charge_e": 2.73}, "O": {"coordination": 3.0, "bond_A": 2.083, "bader_charge_e": -1.4}}, "mean_anion_shifts_from_fluorite_A": {"tetragonal_along_a": 0.413, "polar_along_c": 0.176, "antipolar_along_c": 0.283}, "mean_stress_in_the_plane_GPa": 7.0}, "gap_eV": {"r²SCAN+rVV10": 4.31, "HSE06": 5.46}}, "uniform_reversal": {"by the tetragonal structure": {"motion": "The threefold oxygens go back through their fluorite sites, and the same layers end polar.", "no_band_to_a_reversed_state": "In r²SCAN+rVV10 the reversed state relaxed to a structure nearer to the monoclinic phase. It ended 0.24 Å rms from the pure monoclinic phase, with 1 atom over 0.7 Å from its sites, and 19% of the way to the Pbcn phase."}, "with the layers changing roles": {"motion": "The spacer layers turn polar as the polar ones turn into spacers. Halfway is the Pbcn structure, or the tetragonal one where the antipolar shift vanishes.", "no_band_to_a_reversed_state": "In r²SCAN+rVV10 the reversed state relaxed to a structure nearer to the tetragonal phase. It ended 0.38 Å rms from the pure tetragonal phase, with 3 atoms over 0.7 Å from its sites, and 31% of the way to the polar phase."}, "across the cation planes": {"motion": "The threefold oxygens go on through a plane of cations, by the Pbcm structure. That moves charge the opposite way to the other two routes.", "no_band_to_a_reversed_state": "In r²SCAN+rVV10 the reversed state relaxed to a structure nearer to the monoclinic phase. It ended 0.26 Å rms from the pure monoclinic phase, with 1 atom over 0.7 Å from its sites, and 25% of the way to the Pbcn phase."}}, "notes_on_the_results": {"doubts": ["Of two searches for the stress-free polar phase, before any neutral vacancy was added, the less distorted cell was kept, which lay 17% of the way to another phase or variant. The other, at 26%, was 27 meV per formula unit lower in r²SCAN+rVV10.", "In r²SCAN, the polar phase relaxed to a structure nearer to the monoclinic phase. It ended 0.22 Å rms from the pure monoclinic phase, with 0 atoms over 0.7 Å from its sites, and 29% of the way to the Pbcn phase."]}, "run_times": ["tighter r²SCAN+rVV10 relaxations of the phases in our DFT code, 6 runs (94 atoms): 55 to 219 s each on 8 vCPUs (AMD EPYC 9755, Intel Xeon).", "one route's r²SCAN+rVV10 relaxations and elastic bands in our DFT code, with starts and steps from PET-MAD, 3 runs (94 atoms): 350 to 951 s each on 8 vCPUs (AMD EPYC 9755).", "r²SCAN+rVV10 single points in our DFT code, with a search for lower electronic states and Bader charges (94 atoms): 1,146 s on 8 vCPUs (AMD EPYC 9755).", "the phases, bands and saddle relaxed again in r²SCAN, in our DFT code, with steps from PET-MAD (94 atoms): 616 s on 8 vCPUs (AMD EPYC 9755).", "tighter r²SCAN relaxations of the phases in our DFT code (94 atoms): 273 s on 8 vCPUs (AMD EPYC 9755).", "r²SCAN single points in our DFT code, with a search for lower electronic states (94 atoms): 425 s on 8 vCPUs (AMD EPYC 9755).", "the phases, bands and saddle relaxed again in PBEsol, in our DFT code, with steps from PET-MAD (94 atoms): 318 s on 8 vCPUs (AMD EPYC 9755).", "tighter PBEsol relaxations of the phases in our DFT code (94 atoms): 224 s on 8 vCPUs (AMD EPYC 9755).", "PBEsol single points in our DFT code, with a search for lower electronic states (94 atoms): 121 s on 8 vCPUs (AMD EPYC 9755).", "the phases, bands and saddle relaxed again in LDA, in our DFT code, with steps from PET-MAD (94 atoms): 431 s on 8 vCPUs (AMD EPYC 9755).", "tighter LDA relaxations of the phases in our DFT code (94 atoms): 213 s on 8 vCPUs (AMD EPYC 9755).", "LDA single points in our DFT code, with a search for lower electronic states (94 atoms): 127 s on 8 vCPUs (AMD EPYC 9755).", "HSE06 single points in our DFT code, with a search for lower electronic states (94 atoms): 45 s on one H100."]}